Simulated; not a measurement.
{"property": "core-level binding energies and their shifts (XPS)", "surface": "bare monoclinic HfO₂(-111)", "species": "SiH3(NSi2H6) (trisilylamine), after a reaction on the surface. It is split into SiH3 (bonded to the surface's O) and H6NSi2 (bonded to the surface's Hf). Within the adsorbate 1 Si–N bond opened.", "structure_from": "r²SCAN+rVV10 in our DFT code relaxed it, after a search with a learned potential. That search was for the whole adsorbate and met this product on the way, so other products may lie lower, and the barrier to it wasn't calculated. In that functional it lies at -2.66 eV from the clean slab and the free adsorbate.", "series": ["Core levels of the products of the adsorption of the monoaminosilanes on bare monoclinic HfO₂(-111), changing the amino group", "Core levels of the products of the adsorption of SiH3(NSi2H6) on bare oxides, changing the oxide", "Core levels of the products of the adsorption of SiH3(NSi2H6) on monoclinic HfO₂(-111), changing how the surface is ended"], "slab": "The slab was cut from the bulk crystal, with 3 trilayers, of which the lowest is held. Its back is bare and relaxed. Here its cell has 72 O, 36 Hf, 3 Si, 9 H and N in all, on 1.31 nm², which makes 0.76 of the added species per nm².", "definition": "A binding energy is the energy that takes one electron out of that atom's core shell, with the other electrons relaxed and the nuclei held, as in the main line of an X-ray photoelectron spectrum (XPS). It counts from the clean face's vacuum level, with the substrate's own lines held where they are on the clean face, as spectra are aligned in practice. A measured spectrum counts from the sample's Fermi level, and so lies several eV lower, so it's the distances between the lines here, the substrate's included, that compare with one. A shift is this line less the other, so that a positive one is a higher binding energy. Its initial-state part is the change in the depth of the shell's Kohn–Sham level without a hole, and its final-state part is the rest, which is negative where the hole is better screened. Satellites, multiplets and vibrations are left out.", "method": "Plane-wave PAW DFT in VASP 6.6.1, in r²SCAN, HSE06 and PBEsol, all on that one structure, with a cutoff of 450 eV, real-space projectors, Gaussian smearing of 0.05 eV, the Γ point, and the Coulomb kernel cut off across the vacuum. The PAW files are O, Hf_sv_GW, Si_GW, H and N_GW. Each energy is the difference of two self-consistent total energies, with and without the hole (ΔSCF). The hole is spherical and has no spin, and the rest of the core is frozen. The runs have no spin. The electron leaves the slab. Our own classical correction turns the thin slab, with a hole in every cell, into a thick solid with one hole. It treats the hole as a charge in a layered dielectric (after Komsa and Pasquarello, Phys. Rev. Lett. 110, 095505, 2013), whose permittivity is the slab's own answer to a field in r²SCAN. With a hole the bands' fillings are held, with few or no empty bands, so VASP's warnings of too few bands and of their order are expected. The energy is minimised until a step gains under 3 meV, or for at most 16 steps (twice, if those still gain over 30), in PBEsol from the ground state's orbitals, and then in each other functional from the last one's. That aims at the state which grows out of the ground state, though where the hole pulls an empty level down, electrons can drift into it. Charges are Bader's, from critic2, and count the hole's own. They're only a rough guide to a shift, since a hole makes its atom's basin swell, and the border between two atoms of one element moves easily. So a species' gain of Bader electrons overstates what the hole draws from the slab, most of all where its atom is bonded to the surface. A bond here is a distance within about 0.4 Å of the sum of two covalent radii. For H that is 0.3 Å, so a line's fragment may be named without an H that bridges to the surface.", "scale": "The calculation gives only differences, so each functional is made to match one measured line of each element, which no shift depends on: Si 2p3/2 at 107.1 eV in SiH4 gas (our estimate from the 107.3 eV that Ozaki et al., 2016 give for Si 2p, which we take for the doublet's centre); N 1s at 405.52 eV in NH3 gas (as given by Jana and Herbert, 2023); Hf 4f7/2 at 14.2 eV from the Fermi level in hafnium (as given by the X-Ray Data Booklet), with HSE06 made to match r²SCAN on HfCl4 gas instead; O 1s at 539.9 eV in H2O gas (as given by Ozaki et al., 2016). ", "known_errors": "Our lab check was on OH, water and small molecules on oxides, half of them on TiO₂. r²SCAN missed 14 measured shifts between two lines of one element in one sample by 0.30 eV on average, or 11% of their mean size (HSE06 by 0.31 eV and PBEsol by 0.29 eV), and by 1.1 at most, and had the right sign in 14 of the 14 of 0.2 eV or more. It missed 4 distances between lines of unlike elements by 0.34 eV on average, or 0.16% (HSE06 by 0.26 eV and PBEsol by 0.53 eV), and by 0.5 at most. That met our own marks. It had no case like this one, with such a species on this sort of substrate, so these values' errors may be larger. A transition metal's own line in a compound is less sure: r²SCAN missed 6 measured shifts of Ti, Cr, Fe and Co between gases by 0.45 eV on average, or 18% (HSE06 by 0.30 eV). The scale of Hf is set in a metallic crystal, and carries over to other materials less well. On such scales r²SCAN's binding energies of gases were off from measurements by -0.1 to +0.1 eV for Sn, -1.2 to -0.3 eV for Ti, -1.1 to -0.3 eV for Cr, +0.3 to +0.4 eV for Fe and +0.2 to +0.9 eV for Co (at most 0.3%), and no other element was tested. A distance between such a line and another element's has that error too, and shifts between like compounds should be surer. On the molecules by which we chose the PAW files, r²SCAN's shifts differed on average from those of all-electron PySCF, whose whole core relaxes, by 0.18 eV for Si (7%; 6 molecules; 0.11 eV in the final-state part alone), 0.04 eV for N (1%; 8 molecules; 0.02 eV in the final-state part alone), 0.04 eV for Hf (2%; 3 molecules; 0.25 eV in the final-state part alone) and 0.03 eV for O (2%; 8 molecules; 0.05 eV in the final-state part alone). In tests on a few insulators and semiconductors, a line moved by 0.03 eV on average and 0.16 at most with the holes twice as far apart, at the same coverage (21 holes, in PBEsol); by 0.03 eV on average and 0.10 at most with a thicker slab (9 holes, in PBEsol); by 0.01 eV on average and 0.08 at most with a finer k-mesh (15 holes, in PBEsol); by 0.03 eV on average and 0.13 at most with a cutoff of 600 eV and exact projectors (9 holes, in r²SCAN). Between our thin slabs of one compound, the distance of the substrate's own lines from each other varies by up to about 0.4 eV (0.7 in SrTiO₃). No shift of a surface species from a free molecule was checked against measurements, and such a one also has the error of the face's vacuum level. The lines are for this coverage, and include the field of the species in the other cells. In three PBEsol tests outside metals, a quarter of the coverage moved a line by 0.14 to 0.37 eV, or 14 to 27% of the species' change to the vacuum level. A line also depends on its structure: bonds 0.02 Å shorter moved one molecule's Hf 4f by 0.22 eV.", "substrate": {"about": "Its own lines are of a hole on one atom near the clean slab's middle, which is only 4 Å under its outermost atoms, moved by their initial-state shifts to the mean of that element's atoms there.", "binding_energy_eV": {"Hf 4f7/2": {"r²SCAN": 21.57, "HSE06": 21.54, "PBEsol": 21.24}, "O 1s": {"r²SCAN": 535.48, "HSE06": 535.48, "PBEsol": 535.65}}, "standard_deviation_of_those_atoms'_levels_in_r²SCAN_eV": {"Hf": 0.1, "O": 0.33}, "electronic_permittivity_in_the_slab's_middle_in_r²SCAN": 4.5, "change_of_the_vacuum_level_from_the_clean_face's_in_r²SCAN_eV": -0.11}, "lines": [{"line": "Si 2p3/2", "atom": "Si1", "which_is": "Si in SiH3, bonded to 3 H, and to O of the surface", "atoms_like_it_with_itself": 1, "bond_lengths_ang": {"H": [1.48, 1.49, 1.49], "surface O": [1.64]}, "height_over_the_clean_face's_outermost_heavy_atom_ang": 1.5, "binding_energy_eV": {"r²SCAN": 106.66, "HSE06": 106.71, "PBEsol": 106.55}, "shifts": [{"from": "free SiH3(NSi2H6)'s Si bonded to 3 H and N", "eV": {"r²SCAN": -0.5, "HSE06": -0.45, "PBEsol": -0.55}, "initial-state_part_in_r²SCAN_eV": 0.54, "final-state_part_in_r²SCAN_eV": -1.04}], "in_r²SCAN": {"bader_charge_without_and_with_the_hole_e": [2.77, 2.16], "species'_gain_of_bader_electrons_with_the_hole": 0.3, "correction_for_the_hole's_images_already_included_eV": 2.59}}, {"line": "N 1s", "atom": "N2", "which_is": "N in H6NSi2, bonded to 2 Si, and to Hf of the surface", "atoms_like_it_with_itself": 1, "bond_lengths_ang": {"Si": [1.7, 1.71], "surface Hf": [2.16]}, "height_over_the_clean_face's_outermost_heavy_atom_ang": 0.9, "binding_energy_eV": {"r²SCAN": 401.91, "HSE06": 401.96, "PBEsol": 402.08}, "shifts": [{"from": "free SiH3(NSi2H6)'s N bonded to 3 Si", "eV": {"r²SCAN": -1.96, "HSE06": -1.91, "PBEsol": -1.93}, "initial-state_part_in_r²SCAN_eV": -0.41, "final-state_part_in_r²SCAN_eV": -1.55}], "in_r²SCAN": {"bader_charge_without_and_with_the_hole_e": [-2.15, -1.64], "species'_gain_of_bader_electrons_with_the_hole": 0.25, "correction_for_the_hole's_images_already_included_eV": 2.52}}, {"line": "Si 2p3/2", "atom": "Si3", "which_is": "Si in H6NSi2, bonded to 3 H and N", "atoms_like_it_with_itself": 2, "bond_lengths_ang": {"H": [1.48, 1.49, 1.52], "N": [1.71]}, "height_over_the_clean_face's_outermost_heavy_atom_ang": 1.8, "binding_energy_eV": {"r²SCAN": 105.99, "HSE06": 106.04, "PBEsol": 105.93}, "shifts": [{"from": "free SiH3(NSi2H6)'s Si bonded to 3 H and N", "eV": {"r²SCAN": -1.16, "HSE06": -1.11, "PBEsol": -1.18}, "initial-state_part_in_r²SCAN_eV": 0.19, "final-state_part_in_r²SCAN_eV": -1.35}], "in_r²SCAN": {"bader_charge_without_and_with_the_hole_e": [2.77, 2.12], "species'_gain_of_bader_electrons_with_the_hole": 0.22, "correction_for_the_hole's_images_already_included_eV": 2.61}}, {"line": "Hf 4f7/2", "atom": "Hf4", "which_is": "surface Hf bonded to 6 O, and to N of the species", "atoms_like_it_with_itself": 1, "bond_lengths_ang": {"O": [2.06, 2.13, 2.15, 2.17, 2.2, 2.31], "species N": [2.16]}, "height_over_the_clean_face's_outermost_heavy_atom_ang": -1.3, "binding_energy_eV": {"r²SCAN": 21.33, "HSE06": 21.29, "PBEsol": 21.0}, "shifts": [{"from": "the substrate's own line", "eV": {"r²SCAN": -0.24, "HSE06": -0.25, "PBEsol": -0.24}, "initial-state_part_in_r²SCAN_eV": -0.26, "final-state_part_in_r²SCAN_eV": 0.02}], "in_r²SCAN": {"bader_charge_without_and_with_the_hole_e": [2.62, 2.75], "correction_for_the_hole's_images_already_included_eV": 2.31}}, {"line": "O 1s", "atom": "O5", "which_is": "surface O bonded to 2 Hf, and to Si of the species", "atoms_like_it_with_itself": 1, "bond_lengths_ang": {"Hf": [2.18, 2.18], "species Si": [1.64]}, "height_over_the_clean_face's_outermost_heavy_atom_ang": 0.1, "binding_energy_eV": {"r²SCAN": 536.61, "HSE06": 536.6, "PBEsol": 536.68}, "shifts": [{"from": "the substrate's own line", "eV": {"r²SCAN": 1.13, "HSE06": 1.11, "PBEsol": 1.03}, "initial-state_part_in_r²SCAN_eV": 0.39, "final-state_part_in_r²SCAN_eV": 0.74}], "in_r²SCAN": {"bader_charge_without_and_with_the_hole_e": [-1.51, -0.89], "correction_for_the_hole's_images_already_included_eV": 2.42}}, {"line": "Hf 4f7/2", "atom": "Hf6", "which_is": "surface Hf bonded to 6 O and H", "atoms_like_it_with_itself": 2, "bond_lengths_ang": {"O": [1.96, 2.01, 2.11, 2.21, 2.28, 2.32], "H": [2.23]}, "height_over_the_clean_face's_outermost_heavy_atom_ang": -0.8, "binding_energy_eV": {"r²SCAN": 21.42, "HSE06": 21.4, "PBEsol": 21.1}, "shifts": [{"from": "the substrate's own line", "eV": {"r²SCAN": -0.15, "HSE06": -0.14, "PBEsol": -0.14}, "initial-state_part_in_r²SCAN_eV": -0.25, "final-state_part_in_r²SCAN_eV": 0.1}], "in_r²SCAN": {"bader_charge_without_and_with_the_hole_e": [2.61, 2.74], "range_of_the_like_atoms'_initial-state_shifts_from_this_one_eV": [0.0, 0.35], "correction_for_the_hole's_images_already_included_eV": 2.29}}], "agreement_of_the_functionals": {"shifts_whose_sign_they_agree_on": 6, "shifts_whose_sign_they_disagree_on": 0, "their_mean_span": "0.06 eV, or 7% of the shifts' mean size"}, "clean_face's_top_atoms'_binding_energies_in_r²SCAN_eV": ["O bonded to 2 Hf, 0.0 Å deep: 534.35", "Hf bonded to 6 O, 1.4 Å deep: 21.67", "O bonded to 3 Hf, 0.5 Å deep: 535.17", "Hf bonded to 7 O, 1.4 Å deep: 21.33", "O bonded to 4 Hf, 2.2 Å deep: 535.37", "O bonded to 3 Hf, 1.0 Å deep: 535.04", "O bonded to 3 Hf, 2.5 Å deep: 535.28"], "structure": {"about": "In Å, with z along the outward normal. The atoms with lines are numbered, and the rest of the species and the slab's nearest atoms follow.", "cell_ang": [[11.87, 0.0, 0.0], [-4.945, 11.033, 0.0], [0.0, 0.0, 22.0]], "atoms": ["Si1 0.00 0.00 0.00", "N2 0.32 -4.47 -0.64", "Si3 1.76 -4.43 0.27", "Hf4 0.39 -4.71 -2.78", "O5 -0.60 -0.50 -1.45", "Hf6 3.49 -3.26 -2.37", "H 1.10 0.99 -0.19", "H 0.50 -1.15 0.78", "H -1.11 0.67 0.73", "Si -1.20 -4.36 0.13", "H -2.12 -3.39 -0.59", "H -1.97 -5.62 0.21", "H -1.12 -3.75 1.48", "H 2.50 -5.71 0.41", "H 2.74 -3.41 -0.28", "H 1.51 -3.91 1.64", "O 5.04 -4.12 -1.52", "O 4.41 -3.98 -4.01", "O -1.59 -5.25 -2.62", "O 4.73 -1.55 -2.41", "O 0.78 -6.70 -3.43", "O 1.60 -3.16 -3.63", "O 2.43 -5.19 -2.22", "Hf 0.53 -1.35 -3.11", "Hf -2.26 0.45 -2.50", "O -0.80 -2.87 -2.86", "Hf -2.78 -3.50 -2.69", "O -0.01 -4.81 -5.05", "O 2.27 -1.32 -1.98", "O -1.21 -0.30 -4.00", "O -0.86 2.05 -2.39", "O -3.37 -1.35 -2.06", "O -1.31 -7.77 -1.53", "O 7.89 -5.06 -1.99", "O 2.90 2.22 -2.09", "Hf -2.84 -6.90 -2.45", "O 1.44 0.62 -3.49", "Hf 6.06 -4.96 -2.97", "Hf 1.04 2.62 -2.97", "Hf 1.11 -6.63 -5.53"]}, "run_times": ["the ground state of a slab in VASP, in PBEsol and then r²SCAN and then HSE06, with its answer to a field (121 atoms): 2,415 s on 16 vCPUs (Intel Xeon).", "a core hole of a slab in VASP, in PBEsol and then r²SCAN and then HSE06, 6 runs (121 atoms): 1,414 to 2,456 s each on 16 vCPUs (AMD EPYC, Intel Xeon)."]}